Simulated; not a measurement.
{"material": "amorphous Sb₁₅Ge₉Te₅₆S₂₀", "nominal_atomic_percent": {"Ge": 9.0, "S": 20.0, "Sb": 15.0, "Te": 56.0}, "how_its_cells_were_made": "A learned potential (a NEP) cooled 6 melts of about 100 atoms (starting temperature 1200 K) at 0.7 K/ps, under 0.3 GPa, and another, PET-MAD, annealed them. VASP, in r²SCAN+rVV10 without spin, then relaxed each glass's atoms and volume at 0 K. The melts were cooled under a load, which was chosen to bring six trial glasses near their measured densities. So fast a quench leaves more disorder than a real glass has, and the composition may really crystallise or unmix.", "cell": "Number 6 of 6. One cell's values scatter about the glass's.", "atoms_in_the_cell": {"Ge": 9, "S": 20, "Sb": 16, "Te": 57}, "structure": {"method": "A learned potential's quench, last relaxed in r²SCAN+rVV10 by our DFT code.", "cubic_cell_side_angstrom": 15.127, "positions_angstrom": {"Ge": [[10.02, 9.34, 5.97], [4.71, 9.89, 9.66], [13.65, 5.06, 3.61], [3.45, 0.62, 3.19], [1.04, 6.27, 2.64], [10.67, 8.16, 14.28], [3.68, 5.53, 0.65], [5.08, 5.39, 10.46], [3.53, 4.82, 7.35]], "S": [[5.65, 4.18, 7.11], [3.07, 4.86, 9.56], [12.53, 8.84, 13.28], [10.55, 11.12, 4.74], [4.61, 2.3, 4.04], [2.79, 8.64, 9.54], [12.03, 8.53, 6.45], [9.94, 12.15, 12.19], [14.4, 10.93, 0.39], [0.17, 6.17, 4.71], [4.64, 6.21, 12.5], [14.52, 5.25, 1.54], [2.89, 5.09, 2.73], [1.99, 0.26, 4.84], [8.93, 9.82, 7.84], [1.28, 8.39, 2.01], [1.82, 5.66, 14.53], [6.85, 14.09, 12.69], [3.61, 6.87, 6.52], [2.02, 3.58, 6.35]], "Sb": [[11.05, 14.34, 11.88], [7.6, 11.72, 6.88], [8.62, 13.11, 14.06], [2.25, 6.64, 12.28], [0.09, 3.3, 9.31], [1.33, 10.36, 10.5], [8.75, 4.61, 12.8], [12.93, 10.27, 4.87], [6.08, 6.69, 6.72], [12.56, 6.0, 10.6], [0.54, 12.92, 14.88], [9.1, 2.97, 8.77], [12.4, 11.22, 14.07], [2.55, 9.15, 4.01], [3.6, 1.58, 6.21], [8.47, 0.72, 11.99]], "Te": [[9.39, 13.96, 2.33], [14.18, 8.29, 9.64], [7.25, 12.56, 9.56], [7.53, 6.53, 0.53], [7.01, 4.29, 2.06], [13.78, 12.14, 11.66], [5.62, 14.22, 5.88], [2.17, 14.46, 9.22], [9.55, 5.56, 7.64], [11.46, 1.61, 7.52], [6.52, 15.11, 8.72], [6.77, 9.9, 3.92], [7.67, 10.51, 14.99], [10.31, 14.37, 8.43], [11.3, 6.21, 3.49], [13.27, 4.95, 8.09], [0.28, 0.39, 11.85], [10.68, 3.29, 11.06], [9.62, 3.52, 4.54], [2.24, 2.2, 12.62], [7.73, 1.23, 5.29], [11.46, 2.14, 3.05], [14.99, 14.59, 1.95], [2.32, 9.46, 13.23], [5.18, 3.45, 0.17], [0.96, 11.43, 7.29], [12.71, 8.43, 2.42], [13.41, 12.43, 7.35], [4.87, 10.1, 12.45], [2.15, 1.24, 0.98], [13.71, 2.66, 4.52], [8.78, 2.22, 14.38], [13.55, 14.32, 5.33], [12.71, 13.05, 3.03], [3.65, 0.03, 14.13], [2.91, 11.93, 0.98], [5.33, 10.01, 6.34], [10.4, 9.69, 1.34], [12.22, 14.58, 14.54], [4.28, 0.98, 10.14], [7.01, 0.03, 1.63], [8.44, 8.8, 12.96], [5.05, 7.75, 0.83], [3.4, 12.41, 10.83], [10.94, 5.61, 14.54], [12.47, 10.41, 9.92], [1.91, 11.85, 3.56], [10.01, 7.09, 9.89], [15.02, 4.2, 11.98], [9.59, 14.42, 5.2], [8.57, 7.85, 4.34], [13.5, 1.74, 13.49], [6.35, 7.44, 9.47], [0.57, 8.92, 6.14], [13.54, 1.03, 9.41], [5.12, 13.62, 3.08], [6.51, 3.28, 10.88]]}}, "density": {"method": "The volume that VASP's r²SCAN+rVV10 gave after the learned potential's quench.", "known_error": "It was about 4% under the measured density in 32 chalcogenide glasses and films.", "g_per_cm3": 5.04}, "thermal_conductivity": {"method": "Calculated by the harmonic theory of Allen and Feldman, in r²SCAN+rVV10 without spin, by our plane-wave PAW DFT code. That relaxed the cell's atoms again at its volume, to 0.003 eV/Å, and found its force constants by perturbation theory, at 300 eV and Γ. They were interpolated to 4×4×4 wavevectors, with the long-ranged forces of the Born charges. A mode's diffusivity sums its couplings to the others by the heat flux, and we gave that sum's delta function a Gaussian's standard deviation of 0.31 meV, which is four spacings of the lower half of the modes. The modes have Bose–Einstein statistics, and the structure is frozen at every temperature. Anharmonicity, the long free paths of sound waves, any electrons' heat and a film's interfaces are left out.", "known_error": "It usually reads low, and it failed its check on changes. For about 35 chalcogenide glasses and films at room temperature, it gave a median of about 0.75 of the measured value, and 0.6 to 1.15 for eight in ten. Most bulk selenides read about 0.7, as did Ge₂Sb₂Te₅, the best-measured film, while one laboratory's films and two Te-rich glasses mostly read high. It followed the changes among bulk Ge–Ga–Se glasses, but among like tellurides it did worse than assuming none. Other temperatures are unchecked, and many such glasses soften or crystallise below 600 K.", "at_300_k_w_per_m_k": 0.122, "along_x_y_and_z_at_300_k_w_per_m_k": [0.13, 0.129, 0.107], "by_temperature_w_per_m_k": {"100 K": 0.114, "150 K": 0.119, "200 K": 0.121, "250 K": 0.122, "300 K": 0.122, "400 K": 0.123, "500 K": 0.123, "600 K": 0.123}}, "dielectric_response": {"method": "Perturbation theory in r²SCAN+rVV10 by our DFT code, on one shifted k-point, with the ions' part from the harmonic modes at Γ. One soft mode can dominate that part in a cell.", "known_error": "These weren't checked against measurements, and defect levels in a quenched cell's gap can inflate them. In 99 chalcogenide cells the electronic constant was a median 6% above that of a method in VASP, and the static one 9%. In this cell, the program warned that the k-points may be too few for this response.", "electronic_dielectric_constant": 12.6, "static_dielectric_constant": 26.2, "mean_born_charges_e": {"Ge": 2.66, "S": -2.08, "Sb": 3.09, "Te": -0.56}}, "run_times": ["r²SCAN+rVV10 relaxation, perturbation theory with a field and Allen–Feldman sums in our DFT code (102 atoms): 2,921 s on 16 vCPUs (AMD EPYC)."]}